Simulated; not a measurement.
{"step": "(EtCp)* + O* → cyclo[C(CHCH3)CHCHCHCH]* + OH*", "abbreviations": {"EtCp": "ethylcyclopentadienyl, C7H9"}, "face": "Ir(211)", "about": "Part of a network of reactions for the thermal atomic layer deposition of Ir on itself. The slab was cut from the crystal at rev-vdW-DF2's lattice (a = 3.859 Å), and is 8.5 Å thick, with its lowest 50% of atoms held. It has (111) terraces three atoms wide, between (100) steps. In rev-vdW-DF2's tests of this slab with Cl, CO and an adatom, a finer k-mesh than the energies' moved an energy of adsorption by up to 0.008 eV (0.4%), a wider cell (where the site was the same) by 0.009 eV (0.5%), and more held layers by 0.02 eV (1.2%), where the percentages are of those energies' mean size.", "method": "Plane-wave PAW DFT in our DFT code. rev-vdW-DF2 made the structures and vibrations, from starts that learned potentials proposed, and r²SCAN+rVV10, optB88-vdW and RPBE are single points on those structures. optB88-vdW is close kin to rev-vdW-DF2, so their agreement shows little, and RPBE has no dispersion, so it binds large fragments too weakly. A star marks what is adsorbed. Each fragment is alone in its cell on a clean face, where a film that grows is crowded and rough. Energies are electronic, with no zero-point energy unless they say so. The slab is Ir72, with its lowest 36 atoms held, in a cell of 1.09 nm² by 25 Å, with a dipole correction. Its k-mesh is 2×2 shifted for structures and 3×3 shifted for energies, which are extrapolated from a Gaussian smearing of 0.2 eV. Each energy had a search for lower electronic states. rev-vdW-DF2's also tested for a magnet, and the other methods have spin only where it found one. Wavenumbers are with the slab held still, so by the reduced mass the stretch of a bond to one of its atoms is too low, by up to about half where that atom is much the lighter. Reactants and products are each at their lowest found, and apart, from runs that aren't among those timed here. Atoms count as bonded within 1.22 times the sum of their covalent radii plus 0.1 Å, and hollows of different stacking aren't told apart.", "search": "The learned potential PET-MAD began 18 scans and 40 guesses with the bonds half made, and refined the lowest, which it also tried at 24 other places. Another learned potential climbed from 32 copies of the lowest tops. DFT tried 3 of the lowest paths, and a lower one may exist. Moves between sites and conformers are taken to be faster than the step. One calculator jumped between all these structures, which is the likely cause of any warning on its trajectory's energy.", "known_errors": ["Against 15 barriers of small molecules on Ru, Rh, Ir and NiAl, derived from measurements (three are those of functionals that match molecular beams, one of them RPBE), the mean absolute error was 0.41 eV (46% of the mean size) in rev-vdW-DF2, 0.50 (55%) in r²SCAN+rVV10, 0.35 (39%) in optB88-vdW and 0.16 (18%) in RPBE. On average rev-vdW-DF2 put the 7 from the gas 0.56 eV (77%) too low, the 5 splittings on the surface 0.29 eV (31%) too low and the 3 recombinations 0.28 eV (22%) too high. In rev-vdW-DF2, 29 differences between them of over 0.2 eV (0.87 on average) were 58% off, and 86% had the right sign. So rev-vdW-DF2 missed our pass mark (0.2 eV and 25%, with differences under 50% off and 85% right in sign). RPBE met it. Trends between faces are barely tested. No measured case had a halogen, a precursor or a large ligand, or was on Mo or a silicide.", "A random 162 steps were searched again on PET-MAD alone, about three times as hard and from another seed. In rev-vdW-DF2 its top was over 0.1 eV lower (about 14% of a typical barrier) in 24, and that much higher in 11. Only 10 of the lower ones were converged saddles that lead to the products, and those were at most 0.5 eV lower.", "As a test of the program alone, VASP made r²SCAN+rVV10 single points on the same structures for 1099 steps of smaller fragments without spin. Its barriers differed from our DFT code's by a mean 0.004 eV (0.6% of their mean size), and by at most 0.03."], "outcome": "The top is a saddle that was converged on DFT's forces, with a negative curvature along its mode. DFT relaxations from its two sides gave the structures before and after it. Those could stop at 0.05 eV/Å, so either may be a shelf and no true minimum.", "top_above_the_reactants_eV": {"rev-vdW-DF2": 1.64, "r²SCAN+rVV10": 1.75, "optB88-vdW": 1.64, "RPBE": 1.81, "range": "0.17 eV, 10% of their mean size (0.11 eV without RPBE)"}, "reaction_energy_eV": {"rev-vdW-DF2": -0.24, "r²SCAN+rVV10": -0.37, "optB88-vdW": -0.19, "RPBE": 0.04, "range": "0.41 eV, 195% of their mean size (0.18 eV without RPBE)", "signs": "differ, but only by RPBE's"}, "rates": {"about": "By transition-state theory, at kT/h over the highest in free energy of the top and the two sides, with no tunnelling, diffusion or count of equivalent paths. Where two fragments meet, a constant is per site, and is to be multiplied by both coverages. The adsorbate's atoms vibrate harmonically on a rigid slab, with imaginary modes and those under 50 cm⁻¹ raised to that, which understates the entropy of what is loosely bound.", "°C": [200, 300, 400], "forward": {"rev-vdW-DF2_zero_point_change_to_the_top_eV": -0.17, "rev-vdW-DF2_prefactor_over_the_top_at_300_°C_per_s": "3.9e+12", "log10_rate_constant_per_s": {"rev-vdW-DF2": [-3.1, -0.3, 1.7], "r²SCAN+rVV10": [-4.3, -1.3, 0.8], "optB88-vdW": [-3.1, -0.3, 1.6], "RPBE": [-5.0, -1.8, 0.3], "range": [1.9, 1.5, 1.4], "range_without_RPBE": [1.2, 1.0, 0.9]}}, "backward": {"rev-vdW-DF2_zero_point_change_to_the_top_eV": -0.15, "rev-vdW-DF2_prefactor_over_the_top_at_300_°C_per_s": "5.6e+12", "log10_rate_constant_per_s": {"rev-vdW-DF2": [-5.7, -2.4, -0.1], "r²SCAN+rVV10": [-8.2, -4.5, -1.9], "optB88-vdW": [-5.2, -2.0, 0.2], "RPBE": [-4.5, -1.5, 0.6], "range": [3.7, 3.0, 2.5], "range_without_RPBE": [3.0, 2.5, 2.1]}}}, "in_rev-vdW-DF2": {"apart": {"(EtCp)*": "C to 1 Ir (×5)", "O*": "O to 2 Ir", "cyclo[C(CHCH3)CHCHCHCH]*": "C to 1 Ir (×5)", "OH*": "O to 2 Ir"}, "along_the_path": {"before": {"eV_against_the_top_on_the_structures_mesh": -0.89, "parting_C5–H7_Å": 1.1, "forming_H7–O17_Å": 2.26, "bonded": "C to 1 Ir (×5); O to 2 Ir"}, "top": {"eV_against_the_top_on_the_structures_mesh": 0.0, "parting_C5–H7_Å": 1.4, "forming_H7–O17_Å": 1.22, "bonded": "C to 1 Ir (×4); O to 2 Ir"}, "after": {"eV_against_the_top_on_the_structures_mesh": -0.91, "parting_C5–H7_Å": 2.42, "forming_H7–O17_Å": 0.98, "bonded": "C to 1 Ir (×5); O to 2 Ir"}}, "at_the_top": {"bonds_to_the_slab_Å": {"C9–Ir(s)": [2.23], "C11–Ir(s)": [2.2], "C13–Ir(s)": [2.14], "C15–Ir(s)": [2.18], "O17–Ir(s)": [2.02, 2.03]}, "own_bonds_Å": {"C1–C5": 1.51, "C5–H7": 1.4, "C5–C8": 1.41, "C8–C9": 1.47, "C9–C11": 1.44, "C11–C13": 1.49, "C8–C15": 1.47, "C13–C15": 1.52, "H7–O17": 1.22}, "bader_charge_e": -0.7, "bader_charges_e": {"C1": 0.03, "C5": -0.12, "C8": -0.02, "C9": -0.1, "C11": -0.11, "C13": -0.09, "C15": -0.11, "O17": -0.88}, "work_function_eV": {"clean": 5.53, "with_it": 4.61}, "d_band_centre_of_the_bonded_atoms_when_clean_eV": -2.05, "largest_move_of_a_slab_atom_Å": 0.16, "wavenumbers_cm-1": "1388i 77 98 122 155 162 225 237 285 323 396 401 436 469 567 595 631 654 732 811 837 846 859 894 906 922 951 987 1017 1021 1047 1150 1182 1197 1216 1257 1262 1288 1329 1366 1430 1434 1493 2911 2957 2982 2983 3001 3010 3039 3086", "structure_Å": "C1 0.00 0.00 2.98; H2 -0.88 -0.23 3.60; H3 -0.18 -0.43 1.98; H4 0.86 -0.53 3.41; C5 0.26 1.49 2.90; H6 0.70 1.96 3.79; H7 1.48 1.61 2.22; C8 -0.62 2.33 2.19; C9 -0.62 3.80 2.21; H10 0.08 4.36 2.84; C11 -1.94 4.25 1.87; H12 -2.41 5.14 2.32; C13 -2.76 3.09 1.39; H14 -3.75 2.93 1.84; C15 -1.80 1.92 1.41; H16 -2.22 0.92 1.59; O17 2.45 1.95 1.56; Ir(s) -0.66 4.53 0.11; Ir(s) -3.15 3.66 -0.64; Ir(s) -1.04 1.92 -0.64; Ir(s) 3.48 0.99 0.10; Ir(s) 1.48 2.80 0.00"}}, "run_times": ["a search for a fragment's poses with the learned potential PET-MAD (88 atoms): 563 s on 16 vCPUs (Intel Xeon).", "a search for a step's saddles with the learned potential PET-MAD (89 atoms): 1,887 s on 16 vCPUs (AMD EPYC).", "rev-vdW-DF2 search for a saddle and its ends in our DFT code, with the learned potential PET-MAD choosing the steps, 2 runs (89 atoms): 783 to 4,175 s each on 16 vCPUs (AMD EPYC, Intel Xeon).", "rev-vdW-DF2 relaxation of a slab in our DFT code (72 atoms): 37 s on 16 vCPUs (AMD EPYC).", "rev-vdW-DF2 single point on a slab in our DFT code, with a search for lower electronic states, 3 runs (72 to 89 atoms): 23 to 710 s each on 16 vCPUs (AMD EPYC, Intel Xeon).", "r²SCAN+rVV10 single point on a slab in our DFT code, with a search for lower electronic states, 2 runs (72 to 89 atoms): 120 to 321 s each on 16 vCPUs (AMD EPYC, Intel Xeon).", "optB88-vdW single point on a slab in our DFT code, with a search for lower electronic states, 2 runs (72 to 89 atoms): 48 to 98 s each on 16 vCPUs (AMD EPYC).", "RPBE single point on a slab in our DFT code, with a search for lower electronic states, 2 runs (72 to 89 atoms): 37 to 60 s each on 16 vCPUs (AMD EPYC).", "searches for saddles and their ends with a learned potential, and not DFT (89 atoms): 16 s on one shared H100.", "rev-vdW-DF2 force constants of an adsorbate by finite differences in our DFT code, 3 runs (89 atoms): 531 to 1,099 s each on 16 vCPUs (AMD EPYC, Intel Xeon)."]}